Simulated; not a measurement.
{"formula": "Ag3CrO4Cl", "space_group": "P4/nmm", "property": "refractive index and optical absorption", "method": {"name": "r²SCAN by independent particles, moved to HSE06's gap, without excitons, local fields, phonons or spin–orbit coupling", "program": "dft", "known_error": "In our tests on 54 crystals with direct gaps over 1.2 eV, it missed the refractive index measured below the gap by 3% on average, while Abbe numbers were about a quarter too high, and absorption near the edge was often only half the measured."}, "notes": ["The chromate ion also absorbs light below this gap, by an excitation within the ion, so the gap is no edge of absorption. The onsets and the Abbe number are then too high, and the index too low.", "The onsets share the error of HSE06's gap. We have no test on chromates, and in our tests on 35 oxides of other early transition metals with wide gaps, HSE06 lay 1.0 eV above the measured edge of absorption on average.", "The remaining notes are on the crystal's structure and ground state.", "The gap in r²SCAN is typically 20 to 30% too narrow, by our tests."], "structure": {"origin_choice": 2, "cell": {"a": 7.356, "c": 5.266}, "sites": [["Ag", "2c", 0.25, 0.25, 0.383], ["Ag", "4d", 0, 0, 0], ["Cr", "2b", 0.75, 0.25, 0.5], ["Cl", "2c", 0.25, 0.25, 0.8615], ["O", "8i", 0.25, 0.5691, 0.3123]], "relaxed_in": "r²SCAN", "starting_structure": "a measured one from the Crystallography Open Database"}, "values": {"refractive_index_at_long_wavelengths": 2.35, "electronic_permittivity": 5.5, "refractive_index_at_589_nm": 2.58, "refractive_index_at_589_nm_by_polarisation": {"across c": 2.59, "along c": 2.54}, "birefringence_at_long_wavelengths": 0.007, "birefringence_at_589_nm": 0.048, "abbe_number": null, "onset_of_direct_absorption_at_1_per_μm_eV": 2.81, "onset_above_band_gap_eV": 0.54, "onset_of_direct_absorption_at_10_per_μm_eV": 2.96, "direct_absorption_at_589_nm_per_μm": 0, "efficiency_of_an_ideal_solar_cell_0.5_μm_thick_by_direct_absorption_percent": 5.5}, "ground_state": {"method": "r²SCAN", "program": "dft", "energy_above_hull_meV_per_atom": 4, "magnetic_order": "none"}, "notes_on_the_results": {"notes": ["Every transition is moved up by 0.97 eV, which makes the least direct gap 2.60 eV, as in HSE06. The band gap in HSE06 is 2.28 eV, and without phonons nothing is absorbed between the two.", "The transition across r²SCAN's least direct gap, at Z, is forbidden or nearly so: its Kane energy 2|p|²/m is under 0.01 eV. The first transition at that point whose mean Kane energy is 1 eV or more lies 2.07 eV higher.", "Some polarisation reaches 1 per μm at 2.80 eV, and at 2.99 eV all of them do, a spread of 0.18 eV. By axis, it is first reached at 2.80 eV across c and 2.99 eV along c.", "Up to 10 eV, the mean ε₂, smoothed, has peaks of 7.7 at 3.2 eV, 4.9 at 5.2 eV and 4.8 at 7.0 eV.", "The mean index rises by 0.2868 from 656 to 486 nm, for an Abbe number of 5.5, which doesn't count, since the crystal absorbs at or near those wavelengths.", "Sunlight (AM1.5G) offers 9.3 mA/cm² above the band gap of 2.28 eV, of which a film 500 nm thick on a mirror, with no reflection at its front, absorbs 3.1 by direct transitions. With only the radiative loss of a perfect absorber with that gap, a film's efficiency would be 5.5%. With so indirect a gap a real film also absorbs with a phonon's help, as silicon does, and could be far more efficient."]}, "run_times": {"this_property": ["HSE06 single point with band energies (18 atoms, 54 k-points, bands at 4 k-points): 46 s on 16 vCPUs (AMD EPYC).", "r²SCAN single point with independent-particle optics, 2 runs (18 atoms, 54 k-points): 21 s (1 k-point for the optics, 37 empty bands) and 5.8 min (69 empty bands) on 4 vCPUs (AMD EPYC).", "Together these used 37 vCPU-minutes."]}}